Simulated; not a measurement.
{"material": "R-3m Sb(0001) on P6₃/mmc Nb₄AlC₃(0001)", "family": "joints between two conductors", "design": {"substrate": "Nb4AlC3", "film": "Sb", "fit": 1}, "method": "One abrupt interface between two stoichiometric slabs in vacuum, at 0 K, with the film strained to the substrate. Indices are on the axes of each space group's standard setting. Each crystal was relaxed beforehand in r²SCAN+rVV10 in VASP. The learned potential PET-MAD ranked its faces and endings, and with D3 chose the arrangement, and but for magnetic metals and some other magnets set the film's thinning and inner displacements and each slab's far face, which DFT holds as they are. r²SCAN+rVV10 in our DFT code (PAW, 480 eV, dipole correction) relaxed up to 6 Å on each side of the interface, and the same atoms of each slab alone, for up to three pairs of endings. The values are those of the pair with the highest work of separation less the cost of its two cuts, which is the potential's less what the bare slabs gain in DFT.", "check_against_measurements": {"summary": "The works were compared with published values for 30 pairs. The 6 pairs of solid elements, whose values rest on estimated surface energies, were 0.27 J/m² off (root mean square), but the 24 of a metal on a carbide, nitride or boride, mostly measured as liquid drops and then raised by 28% (the median by which the solid metals' calculated surface energies exceed their liquids' measured surface tensions), were 1.3 J/m² too high on average, and their differences hardly beat predicting none (1.15 against 1.26 J/m²). The work functions of 41 faces, nearly all of elements, were 0.31 eV off, and 0.11 eV too low on average. Works between other compounds, and the distance, are unchecked. About a fifth of the library was added after this comparison: most of its magnets, ordered alloys and semimetals, every crystal of over 24 atoms, and those with Pr, Nd or a noble gas.", "properties": {"work of separation": {"bar": "missed, with an error in a change of 1.18 J/m², against a bar of 0.45 and 1.44 for predicting no change", "least_change_taken_as_resolved": "1.45 J/m²"}, "contact potential": {"bar": "missed, with an error in a change of 0.41 eV, against a bar of 0.30 and 0.82 for predicting no change", "least_change_taken_as_resolved": "0.45 eV"}}}, "warnings": ["Nothing tests how far the two crystals would react in time, or whether this interface could be grown. Other faces, endings or oxygen contents can give very different values."], "caution": "Some of these results are doubtful; see the notes after them.", "substrate": {"formula": "Nb4AlC3", "space_group": "P6_3/mmc", "lattice_lengths_A": [3.135, 3.135, 24.262], "face": "(0001)", "cells_in_the_ending": 1, "outer_planes_before_relaxing": "Nb, C at 1.2 Å, Nb at 2.5 Å", "on_the_relaxed_bare_face": "each element's outermost atom lies at a depth of 0.0 Å for Nb, 1.1 Å for C and 9.8 Å for Al", "bare_work_function_eV": 4.6}, "film": {"formula": "Sb", "space_group": "R-3m", "lattice_lengths_A": [4.33, 4.33, 11.337], "face": "(0001)", "cells_in_the_ending": 1, "outer_planes_before_relaxing": "Sb, Sb at 1.5 Å", "note": "The lattice lengths are the unstrained crystal's, and the bare levels the strained film's.", "bare_work_function_eV": 4.15}, "fit": "7 cells of Sb(0001) on 13 of Nb₄AlC₃(0001), with [5-4-10] along [7-5-20], in 110.7 Å² and 160 atoms; the film is strained by −1.3% and −1.3% in the plane and +1.7% along its normal", "values": {"work_of_separation_J_per_m2": 1.98, "shortest_distance_across_A": 2.74, "contact_potential_eV": -0.45}, "standard_errors": {}, "definitions": {"work_of_separation_J_per_m2": "The energy to part the interface into two relaxed slabs, with the film still strained.", "shortest_distance_across_A": "The shortest distance between an atom of the substrate and one of the film.", "contact_potential_eV": "The film's work function less the substrate's, on the bare faces that join."}, "search": ["the learned potential PET-MAD, with D3's dispersion, relaxed 32 placings of 2 pairs of endings, and has a work of separation of 2.27 J/m² for this one", "Nb₄AlC₃ ends, before relaxing and in one cell of its face, in Nb, C at 1.2 Å, Nb at 2.5 Å", "Sb ends, before relaxing and in one cell of its face, in Sb, Sb at 1.5 Å"], "other_endings": ["in the same DFT with Nb₄AlC₃ ending in Al, Nb at 2.3 Å, which ranks 0.65 J/m² behind: contact potential −0.14 eV and work of separation 1.32 J/m², with a bare work function of 4.28 eV for Nb₄AlC₃ and Sb–Al nearest across (its joined cell's furthest atom, of Sb, moved 0.48 Å)"], "bonding": "shortest distance across 2.74 Å (Sb–Nb, the film's atom first); contacts within 1.17 times their covalent radii and 0.7 Å of both atoms' shortest: Sb–Nb 16.3 per nm² at 2.74–3.42 Å", "structure": {"cell_A": [[-3.135, 10.861, 0.0], [-7.838, -8.146, 0.0], [0.0, 0.0, 38.4]], "symbols": "Al Nb C Nb C Nb C Nb Al Nb C Nb C Nb C Nb Al Nb C Nb C Nb C Nb Al Nb C Nb C Nb C Nb Al Nb C Nb C Nb C Nb Al Nb C Nb C Nb C Nb Al Nb C Nb C Nb C Nb Al Nb C Nb C Nb C Nb Al Nb C Nb C Nb C Nb Al Nb C Nb C Nb C Nb Al Nb C Nb C Nb C Nb Al Nb C Nb C Nb C Nb Al Nb C Nb C Nb C Nb Sb Sb Sb Sb Sb Sb Sb Sb Sb Sb Sb Sb Sb Sb Sb Sb Sb Sb Sb Sb Sb Sb Sb Sb Sb Sb Sb Sb Sb Sb Sb Sb Sb Sb Sb Sb Sb Sb Sb Sb Sb Sb Sb Sb Sb Sb Sb Sb Sb Sb Sb Sb Sb Sb Sb Sb", "substrate_atoms": 104, "positions_from_the_learned_potential_A": [[-4.7, -4.53, 6.58], [-6.27, -5.43, 8.79], [-6.27, -3.62, 9.96], [-4.71, -4.52, 11.26], [-6.3, -5.42, 12.61], [-6.29, -3.6, 13.94], [-4.71, -4.51, 15.19], [-6.26, -5.43, 16.37], [-6.27, -1.81, 6.58], [-7.84, -2.71, 8.79], [-7.84, -0.91, 9.96], [-6.27, -1.81, 11.26], [-7.84, -2.71, 12.6], [-7.84, -0.91, 13.97], [-6.29, -1.8, 15.3], [-7.84, -2.71, 16.54], [-7.83, 0.9, 6.58], [-9.41, 0.0, 8.79], [-9.41, 1.81, 9.96], [-7.84, 0.91, 11.26], [-9.39, 0.0, 12.6], [-9.43, 1.82, 13.95], [-7.85, 0.89, 15.26], [-9.39, -0.01, 16.47], [-3.13, -1.81, 6.58], [-4.71, -2.71, 8.79], [-4.7, -0.91, 9.96], [-3.14, -1.81, 11.26], [-4.71, -2.71, 12.6], [-4.69, -0.9, 13.96], [-3.12, -1.8, 15.27], [-4.71, -2.73, 16.38], [-4.7, 0.9, 6.58], [-6.27, 0.0, 8.79], [-6.27, 1.81, 9.96], [-4.71, 0.91, 11.26], [-6.27, -0.02, 12.6], [-6.27, 1.79, 13.92], [-4.72, 0.9, 15.27], [-6.29, 0.0, 16.48], [-6.27, 3.62, 6.58], [-7.84, 2.72, 8.79], [-7.84, 4.53, 9.96], [-6.27, 3.62, 11.26], [-7.85, 2.7, 12.6], [-7.85, 4.53, 13.9], [-6.28, 3.62, 15.17], [-7.83, 2.72, 16.33], [-1.56, 0.9, 6.58], [-3.14, 0.0, 8.79], [-3.14, 1.81, 9.96], [-1.57, 0.91, 11.26], [-3.14, -0.01, 12.61], [-3.12, 1.78, 13.95], [-1.57, 0.9, 15.34], [-3.15, -0.01, 16.47], [-3.13, 3.62, 6.58], [-4.71, 2.72, 8.79], [-4.7, 4.53, 9.96], [-3.14, 3.62, 11.26], [-4.69, 2.7, 12.6], [-4.7, 4.52, 13.89], [-3.14, 3.6, 15.22], [-4.71, 2.72, 16.34], [-4.7, 6.33, 6.58], [-6.27, 5.43, 8.79], [-6.27, 7.24, 9.96], [-4.71, 6.34, 11.26], [-6.27, 5.44, 12.59], [-6.26, 7.26, 13.91], [-4.69, 6.34, 15.19], [-6.27, 5.43, 16.31], [-9.4, 3.62, 6.58], [-0.0, 0.0, 8.79], [-7.84, -6.34, 9.96], [-9.41, 3.62, 11.26], [-0.0, 0.01, 12.61], [-7.86, -6.34, 13.96], [-9.43, 3.63, 15.24], [-10.97, 2.72, 16.46], [-7.83, -4.53, 6.58], [-1.57, 2.72, 8.79], [-1.57, 4.53, 9.96], [-7.84, -4.52, 11.26], [-1.57, 2.71, 12.61], [-1.55, 4.52, 13.95], [-7.84, -4.51, 15.29], [-1.58, 2.74, 16.44], [-9.4, -1.81, 6.58], [-3.14, 5.43, 8.79], [-3.14, 7.24, 9.96], [-9.41, -1.81, 11.26], [-3.12, 5.44, 12.6], [-3.11, 7.26, 13.93], [-9.38, -1.81, 15.28], [-3.14, 5.43, 16.33], [-3.13, 9.05, 6.58], [-4.71, 8.15, 8.79], [-1.57, -0.91, 9.96], [-3.14, 9.05, 11.26], [-4.69, 8.16, 12.6], [-1.56, -0.88, 13.96], [-3.13, 9.05, 15.3], [-4.71, 8.13, 16.39], [-5.96, 0.68, 31.82], [-5.74, -1.78, 30.29], [-3.72, -0.36, 27.94], [-3.5, -2.82, 26.42], [-5.74, -1.78, 24.12], [-3.72, -0.35, 22.59], [-5.92, 0.65, 20.42], [-5.77, -1.78, 18.79], [-7.76, -3.2, 31.82], [-7.53, -5.66, 30.29], [-5.51, -4.24, 27.94], [-8.43, 4.16, 26.42], [-7.53, -5.66, 24.12], [-5.5, -4.25, 22.52], [-7.78, -3.2, 20.37], [-7.66, -5.71, 18.77], [-3.5, -2.81, 31.82], [-6.41, 5.59, 30.29], [-4.39, 7.01, 27.94], [-4.17, 4.55, 26.42], [-6.41, 5.59, 24.12], [-4.42, 6.98, 22.51], [-3.49, -2.8, 20.53], [-6.46, 5.63, 18.99], [-1.71, 1.07, 31.82], [-1.48, -1.39, 30.29], [-10.44, 2.75, 27.94], [-10.22, 0.29, 26.42], [-1.49, -1.4, 24.12], [-10.45, 2.74, 22.6], [-1.69, 1.05, 20.61], [-1.51, -1.27, 18.78], [-8.43, 4.17, 31.82], [-8.2, 1.71, 30.29], [-6.18, 3.13, 27.94], [-5.97, 0.67, 26.42], [-8.21, 1.71, 24.12], [-6.21, 3.15, 22.48], [-8.45, 4.15, 20.5], [-8.18, 1.6, 18.81], [-4.17, 4.56, 31.82], [-3.95, 2.1, 30.29], [-1.93, 3.52, 27.94], [-1.71, 1.06, 26.42], [-3.95, 2.1, 24.12], [-1.94, 3.51, 22.57], [-4.17, 4.55, 20.49], [-3.79, 2.0, 18.81], [-10.22, 0.29, 31.82], [-2.16, 5.98, 30.29], [-7.98, -0.75, 27.94], [-7.76, -3.21, 26.42], [-2.16, 5.97, 24.12], [-8.0, -0.74, 22.52], [-10.21, 0.33, 20.47], [-2.13, 6.09, 18.8]], "relaxed_positions_A": [[-4.7, -4.53, 6.58], [-6.27, -5.43, 8.79], [-6.27, -3.62, 9.96], [-4.71, -4.52, 11.26], [-6.28, -5.43, 12.59], [-6.27, -3.61, 13.93], [-4.7, -4.52, 15.21], [-6.28, -5.43, 16.36], [-6.27, -1.81, 6.58], [-7.84, -2.71, 8.79], [-7.84, -0.91, 9.96], [-6.27, -1.81, 11.26], [-7.84, -2.71, 12.59], [-7.83, -0.9, 13.95], [-6.28, -1.8, 15.24], [-7.84, -2.7, 16.46], [-7.83, 0.9, 6.58], [-9.41, 0.0, 8.79], [-9.41, 1.81, 9.96], [-7.84, 0.91, 11.26], [-9.4, 0.0, 12.59], [-9.42, 1.81, 13.94], [-7.85, 0.89, 15.23], [-9.38, -0.01, 16.45], [-3.13, -1.81, 6.58], [-4.71, -2.71, 8.79], [-4.7, -0.91, 9.96], [-3.14, -1.81, 11.26], [-4.71, -2.71, 12.59], [-4.7, -0.89, 13.94], [-3.13, -1.79, 15.24], [-4.71, -2.72, 16.36], [-4.7, 0.9, 6.58], [-6.27, 0.0, 8.79], [-6.27, 1.81, 9.96], [-4.71, 0.91, 11.26], [-6.27, -0.0, 12.59], [-6.27, 1.81, 13.93], [-4.71, 0.9, 15.25], [-6.29, -0.01, 16.44], [-6.27, 3.62, 6.58], [-7.84, 2.72, 8.79], [-7.84, 4.53, 9.96], [-6.27, 3.62, 11.26], [-7.84, 2.71, 12.59], [-7.84, 4.53, 13.91], [-6.27, 3.62, 15.22], [-7.84, 2.7, 16.34], [-1.56, 0.9, 6.58], [-3.14, 0.0, 8.79], [-3.14, 1.81, 9.96], [-1.57, 0.91, 11.26], [-3.13, -0.0, 12.59], [-3.13, 1.81, 13.94], [-1.57, 0.91, 15.28], [-3.14, -0.0, 16.42], [-3.13, 3.62, 6.58], [-4.71, 2.72, 8.79], [-4.7, 4.53, 9.96], [-3.14, 3.62, 11.26], [-4.7, 2.71, 12.59], [-4.7, 4.53, 13.91], [-3.14, 3.62, 15.23], [-4.7, 2.71, 16.35], [-4.7, 6.33, 6.58], [-6.27, 5.43, 8.79], [-6.27, 7.24, 9.96], [-4.71, 6.34, 11.26], [-6.27, 5.43, 12.58], [-6.27, 7.25, 13.92], [-4.71, 6.34, 15.22], [-6.28, 5.44, 16.33], [-9.4, 3.62, 6.58], [-0.0, 0.0, 8.79], [-7.84, -6.34, 9.96], [-9.41, 3.62, 11.26], [-0.0, 0.0, 12.59], [-7.84, -6.33, 13.94], [-9.42, 3.62, 15.24], [-10.97, 2.72, 16.41], [-7.83, -4.53, 6.58], [-1.57, 2.72, 8.79], [-1.57, 4.53, 9.96], [-7.84, -4.52, 11.26], [-1.57, 2.72, 12.59], [-1.56, 4.53, 13.94], [-7.84, -4.52, 15.25], [-1.58, 2.73, 16.41], [-9.4, -1.81, 6.58], [-3.14, 5.43, 8.79], [-3.14, 7.24, 9.96], [-9.41, -1.81, 11.26], [-3.13, 5.44, 12.59], [-3.13, 7.25, 13.93], [-9.39, -1.81, 15.24], [-3.13, 5.44, 16.34], [-3.13, 9.05, 6.58], [-4.71, 8.15, 8.79], [-1.57, -0.91, 9.96], [-3.14, 9.05, 11.26], [-4.7, 8.16, 12.59], [-1.56, -0.89, 13.94], [-3.13, 9.05, 15.26], [-4.7, 8.15, 16.37], [-5.92, 0.64, 31.97], [-5.69, -1.81, 30.44], [-3.68, -0.39, 28.09], [-3.46, -2.85, 26.57], [-5.7, -1.82, 24.27], [-3.67, -0.39, 22.74], [-5.85, 0.59, 20.46], [-5.71, -1.86, 18.8], [-7.71, -3.23, 31.97], [-7.49, -5.69, 30.44], [-5.47, -4.27, 28.09], [-8.38, 4.13, 26.57], [-7.49, -5.7, 24.27], [-5.43, -4.27, 22.64], [-7.78, -3.2, 20.35], [-7.66, -5.68, 18.78], [-3.46, -2.85, 31.97], [-6.37, 5.56, 30.44], [-4.35, 6.98, 28.09], [-4.13, 4.52, 26.57], [-6.37, 5.55, 24.27], [-4.39, 6.96, 22.64], [-3.43, -2.89, 20.64], [-6.37, 5.54, 19.07], [-1.66, 1.03, 31.97], [-1.44, -1.42, 30.44], [-10.39, 2.71, 28.09], [-10.18, 0.25, 26.57], [-1.44, -1.43, 24.27], [-10.4, 2.71, 22.75], [-1.66, 1.02, 20.59], [-1.43, -1.32, 18.79], [-8.38, 4.14, 31.97], [-8.16, 1.68, 30.44], [-6.14, 3.1, 28.09], [-5.92, 0.64, 26.57], [-8.16, 1.67, 24.27], [-6.17, 3.12, 22.56], [-8.35, 4.15, 20.66], [-8.03, 1.68, 18.87], [-4.13, 4.52, 31.97], [-3.9, 2.07, 30.44], [-1.88, 3.49, 28.09], [-1.67, 1.03, 26.57], [-3.9, 2.06, 24.27], [-1.9, 3.46, 22.72], [-4.17, 4.51, 20.67], [-3.79, 2.02, 18.86], [-10.17, 0.26, 31.97], [-2.11, 5.95, 30.44], [-7.93, -0.78, 28.09], [-7.71, -3.24, 26.57], [-2.11, 5.94, 24.27], [-7.95, -0.78, 22.69], [-10.1, 0.33, 20.39], [-2.14, 6.03, 18.83]], "largest_force_eV_per_A": 0.047}, "notes_on_the_results": {"warnings": ["Sb has few states at its Fermi level, which its faces, strain or doping can therefore move, and it's calculated without spin–orbit coupling."]}, "run_times": ["structure search with the learned potential PET-MAD and D3 (160 atoms): 221 s on 16 vCPUs (AMD EPYC).", "r²SCAN+rVV10 relaxation of a slab in our DFT code, 5 runs (56 to 160 atoms): 48 to 566 s each on 16 vCPUs (AMD EPYC, Intel Xeon).", "r²SCAN+rVV10 single point of a slab in our DFT code, 2 runs (160 atoms): 494 to 512 s each on 60 vCPUs (Intel Xeon).", "r²SCAN+rVV10 single point of a slab in our DFT code, 3 runs (56 to 104 atoms): 171 to 262 s each on 16 vCPUs (AMD EPYC, Intel Xeon)."]}